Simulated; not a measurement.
{"formula": "ZnIn2O4", "space_group": "Fd-3m", "property": "vacancy", "of": {"defect": "O vacancy", "charge": 0}, "method": {"name": "r²SCAN supercell, relaxed in a fixed cell", "program": "dft", "known_error": "In 25 pure metals the vacancy's energy was 0.3 eV from the measured one on average and up to 1.1 eV off, and O's in twelve oxides 0.8 eV and up to 1.9; no alloy or metallic compound was checked, and of magnetic compounds only two oxides, whose O vacancies were 0.3 and 0.9 eV too high."}, "notes": ["It is in a supercell of 84 atoms that repeats every 10.9 Å.", "In the compound the chemical potential of O is at most its element's, and wherever it is lower, the vacancy costs less by as much.", "Only the neutral defect was calculated, though in a crystal with a gap a charged one may cost less.", "The remaining notes are on the crystal's structure and ground state.", "The gap of an oxide of Zn, Cd, In or tetravalent Sn in r²SCAN is often half the real one."], "caution": "The crystal's structure or ground state is in some doubt; see the notes after the results.", "structure": {"origin_choice": 2, "cell": {"a": 8.925}, "sites": [["Zn", "8a", 0.125, 0.125, 0.125], ["In", "16d", 0.5, 0.5, 0.5], ["O", "32e", 0.256, 0.256, 0.256]], "relaxed_in": "r²SCAN", "starting_structure": "a calculated one from the Materials Project"}, "values": {"formation_energy_with_its_atom_put_in_its_element_eV": 4.28, "the_same_with_no_atom_moved_eV": 4.53, "element_as": "O₂ molecules", "change_of_net_moment_muB": 0.0}, "ground_state": {"method": "r²SCAN", "program": "dft", "energy_above_hull_meV_per_atom": 33, "magnetic_order": "none"}, "notes_on_the_results": {"notes": ["Relaxing moves the nearest atoms: 1 Zn by 0.49 Å outwards; 3 In by 0.08 Å inwards. The distances that shorten by 0.4 Å or more, to under 3.6 Å, are 1 Zn–Zn from 3.86 to 3.42 Å and 3 O–Zn from 3.72 to 3.29 Å.", "The crystal's gap in r²SCAN is 1.92 eV, and the vacancy leaves 2.0 electrons in levels about 0.3 eV under the conduction band. In so small a cell, the vacancy's energy can lie 0.5 eV from a lone one's.", "A learned potential (PET-OMat) gave DFT its first guess, and found no other low minimum by pushing the atoms around this vacancy. From the undistorted crystal, DFT reached the same energy.", "The remaining notes are on the crystal's structure and ground state.", "Learned potentials relaxed some other structures of this formula and put them higher, and DFT didn't calculate them, so one may still be lower."]}, "run_times": {"this_property": ["The learned potential PET-OMat, relaxations of a supercell with a vacancy (83 atoms, 1 defect position): 66 s on 16 vCPUs (AMD EPYC).", "r²SCAN relaxation in a fixed cell, 3 runs (6 k-points): from 1.8 min (84 atoms, 4 steps) to 2.8 min (83 atoms, 9 steps) on 4 vCPUs (Intel Xeon), summing to 7.1 min.", "r²SCAN single point, 8 runs: from 7 s (14 atoms, 36 k-points) to 3.3 min (83 atoms, 6 k-points, spin-polarised) on 4 vCPUs, summing to 12 min.", "Together these used 93 vCPU-minutes.", "Its runs, timed or not, include those on the perfect crystal, but not any shared ones behind its element's energy."]}}